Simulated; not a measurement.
{"formula": "Ag3SeAt", "space_group": "P2_1", "property": "relaxed structure and formation energy", "method": {"name": "r²SCAN+rVV10", "program": "our DFT code", "known_error": "On compounds with a large volume per atom in our tests, it missed measured formation enthalpies by 0.06 eV per atom and volumes by 1.7% on average."}, "notes": ["The hull is built from a list of measured and predicted phases of these elements, in the same method. Most of those were relaxed by a learned potential and then loosely by DFT, which in a few left the potential's cell as it was.", "A label such as Ag1 counts that element's sites, in the structure's order.", "Nearly all the compounds of At from which the hull is built are copies of like elements' compounds, so a missing competing phase is likelier than usual.", "Spin–orbit coupling, left out unless a result names it, is strong in At. In our r²SCAN tests it raised four astatides' formation energies by 0.2 eV per At atom, lowered KAtF₄'s by as much, and narrowed the astatides' gaps by up to 0.9 eV.", "Astatine has no stable isotope, so this crystal is radioactive.", "r²SCAN+rVV10 puts Cu's and Ag's filled d levels too high, so such a compound's gap is typically 0.6 to 1.1 eV too narrow, and can close.", "With spin–orbit coupling a gap in r²SCAN+rVV10 is usually too narrow, so it needn't be nearer the real one than the gap without."], "caution": "Some of these results are doubtful; see the notes after them.", "values": {"formation_energy_eV_per_atom": -0.114, "energy_above_hull_meV_per_atom": 21, "band_gap_eV": 0.31, "gap_is_direct": false, "least_direct_gap_eV": 0.34, "density_g_per_cm3": 8.09, "volume_Å3_per_atom": 25.15, "magnetic_order": "none", "formation_energy_with_spin_orbit_eV_per_atom": -0.083, "band_gap_with_spin_orbit_eV": 0.0, "states_at_fermi_level_with_spin_orbit_per_eV_per_atom": 0.003, "dimensions_of_bonding": 3, "is_polar": true, "nearest_neighbours_Å": {"Ag–Se": 2.6, "Ag–At": 2.96}, "neighbours": {"Ag1": "1 Se at 2.66 Å, 3 Ag (1 at 2.89, 1 at 2.93 and 1 at 3.20 Å) and 3 At (2 at 2.96 and 1 at 3.22 Å) [AgSeAt₃, with angles of 85 to 123°]", "Ag2": "3 Se (1 at 2.60, 1 at 2.65 and 1 at 2.75 Å) and 5 Ag at 2.89 to 3.20 Å", "Ag3": "2 Se at 2.68 and 2.73 Å, 4 Ag at 2.89 to 2.99 Å and 2 At at 3.04 and 3.15 Å", "Se": "6 Ag at 2.60 to 2.75 Å", "At": "5 Ag at 2.96 to 3.22 Å"}, "lowest_mixture_of_other_formulas": [{"formula": "Ag2Se", "space_group": "P2_12_12_1", "share_of_atoms": 0.6, "formation_energy_eV_per_atom": -0.125, "structure_is_from": "the Materials Project"}, {"formula": "AgAt", "space_group": "P6_3mc", "share_of_atoms": 0.4, "formation_energy_eV_per_atom": -0.152, "structure_is_by_analogy": true}], "energy_above_that_mixture_meV_per_atom": 21}, "structure": {"cell": {"a": 4.729, "b": 4.923, "c": 10.806, "beta": 90.18}, "sites": [["Ag", "2a", -0.03, -0.0043, 0.1775], ["Ag", "2a", 0.1212, 0.817, 0.4546], ["Ag", "2a", 0.2416, 0, 0.7136], ["Se", "2a", 0.3616, 0.5049, 0.6244], ["At", "2a", 0.2714, 0.495, 0.1018]], "relaxed_in": "r²SCAN+rVV10", "before_relaxation": {"source": "a guess, made by putting other elements into another crystal's structure, with its cell estimated from like compounds, by learned potentials and a fit to DFT's volumes", "space_group": "P2_1", "cell": {"a": 4.569, "b": 4.781, "c": 12.579, "beta": 90.64}, "sites": [["Ag", "2a", 0.1309, 0, 0.2418], ["Ag", "2a", 0.14, 0.7832, 0.4598], ["Ag", "2a", 0.2281, 0.0003, 0.7143], ["Se", "2a", 0.3445, 0.5046, 0.6235], ["At", "2a", 0.2672, 0.4991, 0.1118]]}}, "notes_on_the_results": {"notes": ["DFT reaches this structure both by itself and after a learned potential has taken the relaxation's first steps. No distortion of lower symmetry was looked for, except any that an order of spins or orbitals brings, so the crystal may be unstable against one.", "The values with spin–orbit coupling rest on a further run, with no atom moved. All the others leave it out. In our tests on six compounds, our DFT code and VASP differed by 0.01 eV per atom on average in the coupling's effect on the formation energy. The states at the Fermi level that it has with the coupling are averaged over about 0.1 eV, and the mesh of k-points doesn't resolve so few.", "With a gap as narrow as this crystal's, r²SCAN+rVV10 can put the wrong valley lowest, as it does in Ge.", "The crystal's relaxation moved far from the starting structure.", "Through its 1 Se, Ag1 shares corners with 5 Ag (Ag–Se–Ag 65 to 140°). Through its 3 Se, Ag2 shares corners with 15 Ag (Ag–Se–Ag 67 to 140°). Through its 2 Se, Ag3 shares corners with 10 Ag (Ag–Se–Ag 65 to 133°). That count leaves out At.", "The crystal's strongest bonds, judged by their lengths, formed layers before its relaxation, and now form a three-dimensional network. A bond that joins them, Ag–At, has shortened from 4.79 to 3.22 Å.", "The formation energy is relative to fcc Ag, trigonal Se and solid At₂ (a calculated form, as the solid has never been made).", "No moments survive from a start with parallel spins.", "The band gap is indirect, from a point near k = (0.06, 0, 0.11) to Γ. At their nearest, the two edges' k-points lie 0.10 Å⁻¹ apart. The least direct gap lies at Γ. Here k is in the reciprocal axes of the conventional cell.", "With spin–orbit coupling any gap is at most 0.02 eV."]}, "run_times": {"relaxation_and_ground_state": ["The learned potential PET-MAD, first guess at the structure, which DFT may not use (10 atoms): 18 s on 4 vCPUs (Intel Xeon).", "Our DFT code, r²SCAN+rVV10 single point, 7 runs (10 atoms): from 25 s (48 k-points, light settings) to 1.9 min (48 k-points, spin-polarised, light settings) on 4 vCPUs (Intel Xeon), summing to 8.0 min.", "Our DFT code, r²SCAN+rVV10 single point, 4 runs (10 atoms): from 13 s to 36 s (both of those: 192 k-points) on 16 vCPUs, summing to 92 s.", "Our DFT code, r²SCAN+rVV10 relaxation, unconverged (10 atoms, 80 k-points, 30 steps): 3.4 min on 16 vCPUs (AMD EPYC).", "Our DFT code, r²SCAN+rVV10 relaxation, 6 runs (10 atoms): from 12 s (72 k-points, 2 steps) to 18 min (168 k-points, 30 steps) on 16 vCPUs, summing to 30 min.", "Our DFT code, r²SCAN+rVV10 single point with band energies (10 atoms, 100 k-points, bands at 157 k-points): 35 s on 16 vCPUs (AMD EPYC).", "Our DFT code, r²SCAN+rVV10 single point with band energies (10 atoms, 100 k-points, bands at 16 k-points): 72 s on 4 vCPUs (Intel Xeon).", "Our DFT code, r²SCAN+rVV10+SOC single point with band energies, 2 runs (10 atoms, 48 k-points): 1.8 min (bands at 15 k-points) and 25 min (with a search for the band edges over many further k-points) on 16 vCPUs (Intel Xeon).", "Our DFT code, r²SCAN+rVV10+SOC single point with density of states (10 atoms, 72 k-points, 576-point k-mesh for the density of states): 2.9 min on 16 vCPUs (AMD EPYC).", "Together these used 18 vCPU-hours."]}}